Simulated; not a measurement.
{"formula": "LaPd4Cu2Al", "space_group": "R-3m", "property": "orbital make-up of the electronic states", "method": {"name": "r²SCAN, with Löwdin's projections of the states", "program": "our DFT code", "known_error": "In our tests on 61 crystals, our DFT code and VASP agreed within 0.05 eV on a centre and 1 point on a share nine times in ten, but another choice of orbitals often changes a share by 10 to 60% of itself, and typically moves a centre by 0.1 eV, or by 0.3 for an early metal's d and 0.7 for a metal's p."}, "notes": ["Our DFT code projects the states on free atoms' orbitals, made orthogonal by Löwdin's method, and our own script averages over energy, so counts and shares are approximate.", "A shell's centre is the mean energy of the middle 80% of its filled states, over all its element's atoms, and its marks are the means around their 10% and 90% points. Its count includes its share of the bonds, so a formally empty shell has one too.", "Energies are from the Fermi level, and states are counted down to −12 eV, or −17 for La 5d and Al 3p. A shell may have gaps between its marks, so its centre is a mean and needn't be a level. Weight in a distant band can pull a mark far out, and the centre too.", "Densities of states are of both spins, and are converged to about 5%, except beside narrow peaks and in dips. Those at the Fermi level are averaged over about 0.1 eV, so beside a steep edge they take in its tail.", "The rest of the states lies in shells that aren't named, such as most elements' outer s, or in no orbital, as between the atoms. Most metals' empty p shells aren't projected on, so their neighbours' counts and shares take in part of that weight.", "The d shell of La is wide enough to take in part of the neighbours' states, so its weight in the filled states and at the Fermi level can be too high.", "The f shell of La is empty in the free atom, so its count is mixed in from other states, and its weight in the filled states and at the Fermi level depends much on the projection."], "values": {"filled_shells": {"La 5d": {"electrons_per_atom": 2.0, "centre_eV": -2.57, "lower_mark_eV": -4.9, "upper_mark_eV": -0.3}, "La 4f": {"electrons_per_atom": 0.2, "centre_eV": -2.3, "lower_mark_eV": -4.3, "upper_mark_eV": -0.3}, "Pd 4d": {"electrons_per_atom": 9.4, "centre_eV": -3.43, "lower_mark_eV": -5.0, "upper_mark_eV": -1.7}, "Cu 3d": {"electrons_per_atom": 9.8, "centre_eV": -2.57, "lower_mark_eV": -4.2, "upper_mark_eV": -1.6}, "Al 3p": {"electrons_per_atom": 2.2, "centre_eV": -4.13, "lower_mark_eV": -6.2, "upper_mark_eV": -0.7}}, "states_at_the_fermi_level_per_eV_per_atom": 0.43, "mean_states_per_eV_per_atom_in_ranges_from_the_fermi_level": {"−1.5 to 0 eV": 0.53, "−0.3 to 0 eV": 0.41, "0 to 0.3 eV": 0.41, "0 to 1.5 eV": 0.48}, "shares_at_the_fermi_level_percent": {"La 5d": 24, "Pd 4d": 21, "Al 3p": 12, "Cu 3d": 7, "La 4f": 2, "the rest": 33}, "states_at_the_fermi_level_per_eV_per_atom_of_its_element": {"La 5d": 0.85, "La 4f": 0.085, "Pd 4d": 0.18, "Cu 3d": 0.12, "Al 3p": 0.42}}, "structure": {"cell": {"a": 4.276, "c": 25.184}, "sites": [["La", "3a", 0, 0, 0], ["Pd", "6c", 0, 0, 0.1325], ["Pd", "6c", 0, 0, 0.4025], ["Cu", "6c", 0, 0, 0.239], ["Al", "3b", 0, 0, 0.5]], "relaxed_in": "r²SCAN", "starting_structure": "a calculated one from the Alexandria database"}, "ground_state": {"method": "r²SCAN", "program": "our DFT code", "energy_above_hull_meV_per_atom": 104, "magnetic_order": "none"}, "notes_on_the_results": {"notes": ["Within 1.5 eV of the Fermi level the density of states, per eV and atom and averaged over about 0.1 eV, is highest (1.81) at −1.45 eV. Within 1.5 eV of the Fermi level it is lowest (0.23) at −0.40 eV."]}, "run_times": {"this_property": ["Our DFT code, r²SCAN single point with density of states (8 atoms, 10×10×10 k-mesh, 18×18×18 k-mesh for the density of states): 54 s on 16 vCPUs (Intel Xeon)."]}}